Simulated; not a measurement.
{"property": "how strain changes a point defect's energies", "host": "WC-type TaN", "formula": "TaN", "defect": "S on a site of Ta", "symbol": "S_Ta", "method": "Plane-wave PAW DFT, in a supercell of 96 sites with 5×5×4 k-points, Methfessel–Paxton smearing of 0.2 eV and the defect's own symmetry, at 0 K and without vibrations, dispersion or spin–orbit coupling. It started on that site and was rattled and relaxed, and no other site was searched. PBEsol relaxed the atoms to 0.005 eV/Å without strain, and to 0.01 at each strain of the series. r²SCAN and RPBE each moved the atoms again, without strain. Each method has its own lattice and elastic constants, and its cutoff's middle is 510 eV in PBEsol, 570 eV in r²SCAN and 510 eV in RPBE. Each relaxed cell was searched for lower electronic states of that symmetry. A strained one starts from the unstrained structure and magnetic order, so another form may come lower under strain. Dipoles come from the stress less the perfect supercell's, averaged over the defect's own symmetry.", "known_error": "On about 4×4×4 k-points the main method (PBEsol, or RPBE in Fe, Co and Ni) missed 63 measured volumes of solutes and vacancies in elemental metals by just over 25% of their mean size on average, with every clear sign right, which narrowly fails a mark that was set beforehand. It was worst in iron and for both vacancies that were checked, whose contractions came out about twice the measured ones. No compound was checked. The series' departures from straight lines depend on the k-mesh, and are unsure.", "definitions": "Strain and stress are positive in tension. The conventional cell's a lies along x and its b in the plane of x and y, and tensors are listed as xx, yy, zz, yz, xz and xy. The elastic dipole is minus the formation energy's slope in the strain, with the atoms' chemical potentials fixed. The relaxation volume is that energy's slope in the pressure, where 1 Å³ is 6.24 meV/GPa. It's the crystal's change of volume at a fixed number of sites. An atom's listed neighbours are only its nearest, and may leave out bonds that are over about a tenth longer. Under biaxial strain the crystal is a film on the named plane with a free face, and under uniaxial stress a bar along the named direction with free sides, both by linear elasticity.", "notes": ["In this host the slopes under biaxial strain or uniaxial stress may depend on the k-mesh. In three of eight repeats on a finer k-mesh in non-cubic metals, a single defect's slope under biaxial strain or uniaxial stress moved by 12 to 17%, while its volume held.", "In PBEsol the program doubted the state or energy of the defect (carriers_across_gap).", "In RPBE the program doubted the state or energy of the defect (carriers_across_gap)."], "host_crystal": {"space_group": "P-6m2", "a_b_c_Å": {"PBEsol": [2.924, 2.924, 2.871], "r²SCAN": [2.936, 2.936, 2.885], "RPBE": [2.964, 2.964, 2.913]}, "volume_per_atom_Å3": {"PBEsol": 10.63, "r²SCAN": 10.77, "RPBE": 11.08}, "bulk_modulus_GPa": {"PBEsol": 359, "r²SCAN": 356, "RPBE": 319}, "elastic_constants_in_PBEsol_GPa": {"C11": 666, "C12": 216, "C13": 156, "C33": 852, "C44": 254, "C66": 225}}, "structure_in_PBEsol": {"point_group_within_0.04_Å": "3m", "in_words": "One S has 3 N at 2.30 Å and 3 N at 2.53 Å, and lies 0.22 Å from a site of Ta, which in the perfect crystal has 6 neighbours at a mean 2.22 Å.", "nearest_atoms_Å": ["S 0.00 0.00 0.00", "N 0.00 1.87 1.33", "N 1.62 -0.93 1.33", "N -1.62 -0.93 1.33", "N 0.00 1.81 -1.77", "N 1.56 -0.90 -1.77", "N -1.56 -0.90 -1.77"]}, "Bader_charges_and_volumes_in_PBEsol": "S -0.30 e and 14.4 Å³; the perfect host's N -1.57 e and 9.6 Å³; the perfect host's Ta +1.57 e and 11.6 Å³", "elastic_dipole_eV": {"PBEsol": [3.8, 3.8, 1.4, 0.0, 0.0, 0.0], "r²SCAN": [5.8, 5.8, 3.2, 0.0, 0.0, 0.0], "RPBE": [5.8, 5.8, 2.6, 0.0, 0.0, 0.0]}, "relaxation_volume_Å3": {"PBEsol": 1.4, "r²SCAN": 2.3, "RPBE": 2.4}, "slopes_of_the_formation_energy": {"meV_per_%_of_biaxial_strain": {"(0 0 1)": {"PBEsol": -72, "r²SCAN": -105, "RPBE": -107}}, "meV_per_%_of_strain_under_uniaxial_stress": {"[1 0 0]": {"PBEsol": -25, "r²SCAN": -37, "RPBE": -38}}}, "agreement_of_the_methods": "Each of the defect's volumes and slopes has 3 methods. Of the 3 that aren't close to zero, they agree on every sign, and their range is a median 33% of the largest size.", "series_in_PBEsol": {"hydrostatic_pressure": {"volume_change_%": [-1.5, 0.0, 1.5], "pressure_GPa": [5.57, 0.0, -5.19], "defect": {"change_in_formation_energy_meV": [40, 0, -54], "mean_distance_from_S_to_its_6_nearest_N_Å": [2.39, 2.412, 2.433]}}, "biaxial_strain_on_(0 0 1)": {"strain_%": [-2.0, -1.0, 0.0, 1.0, 2.0], "stress_GPa": [-17.87, -8.59, 0.0, 7.93, 15.24], "volume_change_per_unit_strain": 1.63, "defect": {"change_in_formation_energy_meV": [63, 52, 0, -91, -222], "mean_distance_from_S_to_its_6_nearest_N_Å": [2.37, 2.39, 2.412, 2.434, 2.457]}}, "uniaxial_stress_along_[1 0 0]": {"strain_%": [-1.0, 0.0, 1.0], "stress_GPa": [-6.01, 0.0, 5.63], "volume_change_per_unit_strain": 0.58, "defect": {"change_in_formation_energy_meV": [16, 0, -36], "mean_distance_from_S_to_its_6_nearest_N_Å": [2.404, 2.412, 2.42]}}}, "run_times": ["PBEsol relaxation, in the DFT code (96 atoms): 79 s on 32 vCPUs (Intel Xeon).", "PBEsol relaxation and search for lower states of the perfect supercell, in the DFT code (96 atoms): 102 s on 32 vCPUs (AMD EPYC).", "PBEsol relaxation and search for lower states, in the DFT code (96 atoms): 1,319 s on 32 vCPUs (Intel Xeon).", "PBEsol relaxations and searches for lower states under strain of the perfect supercell, in the DFT code, 3 runs (96 atoms): 244 to 500 s each on 32 vCPUs (AMD EPYC).", "PBEsol relaxations and searches for lower states under strain, in the DFT code, 3 runs (96 atoms): 1,058 to 2,861 s each on 32 vCPUs (AMD EPYC, AMD EPYC 9755, Intel Xeon).", "r²SCAN relaxation and search for lower states of the perfect supercell, in the DFT code (96 atoms): 177 s on 32 vCPUs (AMD EPYC).", "r²SCAN relaxation and search for lower states, in the DFT code (96 atoms): 2,908 s on 32 vCPUs (Intel Xeon).", "RPBE relaxation and search for lower states of the perfect supercell, in the DFT code (96 atoms): 99 s on 32 vCPUs (AMD EPYC).", "RPBE relaxation and search for lower states, in the DFT code (96 atoms): 665 s on 32 vCPUs (Intel Xeon)."]}